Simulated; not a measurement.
{"formula": "MgCd2ZnO4", "space_group": "Imma", "property": "Seebeck coefficient against doping and temperature", "of": {"carriers": "electrons"}, "method": {"name": "Boltzmann equation at a constant relaxation time, on HSE06's bands with spin–orbit coupling, as our own script fitted them to its levels and r²SCAN's", "program": "The DFT code and BoltzTraP2 26.3.1", "known_error": "In our tests on 16 doped crystals with gaps under 1 eV in r²SCAN, it missed 66 measured coefficients by 20 μV/K in the median, and nine in ten by under 70."}, "notes": ["BoltzTraP2 interpolated the bands from 422 k-points that symmetry leaves distinct, and misses further points near the edges by about 2 meV.", "Each mass is that of one parabolic band with as many electrons and the same conductivity or Seebeck coefficient.", "The values without an axis are for grains of all orientations side by side.", "While one sign of carrier conducts, the coefficient depends on how the relaxation time changes with energy, and not on its length. The second set of values has scattering in proportion to the density of states, which in doped crystals missed measurements by more, nearly always falling short, and sometimes had the wrong sign.", "The highest power factor is sought among the dopings of 10¹⁷ to 10²¹ per cm³ that give the coefficient the carriers' own sign, and leave the Fermi level within 0.5 eV of the gap.", "Doping only moves the Fermi level in the static crystal's bands, which is crude at 10²¹ per cm³. Phonon drag and polarons are left out, and whether the crystal can be so doped or so heated isn't calculated.", "The remaining notes are on the crystal's structure and ground state.", "The gap of an oxide of Zn, Cd, In or tetravalent Sn in r²SCAN is often half the real one."], "caution": "Some of these results are doubtful; see the notes after them.", "structure": {"cell": {"a": 6.327, "b": 6.345, "c": 8.975}, "sites": [["Mg", "4c", 0.25, 0.25, 0.25], ["Cd", "4a", 0, 0, 0], ["Cd", "4d", 0.25, 0.25, 0.75], ["Zn", "4b", 0, 0, 0.5], ["O", "8h", 0, 0.0206, 0.2577], ["O", "8i", 0.2314, 0.25, 0.4894]], "relaxed_in": "r²SCAN", "starting_structure": "a calculated one from the Alexandria database"}, "values": {"net_doping_per_cm3": [1e+18, 1e+19, 1e+20, 1e+21], "seebeck_coefficient_microvolt_per_K": {"300 K": [-300, -125, -33, null], "600 K": [-390, -201, -64, null], "900 K": [-444, -251, -93, null]}, "seebeck_coefficient_with_scattering_by_density_of_states_microvolt_per_K": {"300 K": [-253, -90, -17, null], "600 K": [-340, -156, -36, null], "900 K": [-392, -201, -56, null]}, "seebeck_coefficient_by_axis_microvolt_per_K": {"a": {"300 K": [-300, -125, -33, null], "600 K": [-390, -201, -64, null], "900 K": [-444, -251, -93, null]}, "b": {"300 K": [-301, -126, -33, null], "600 K": [-390, -201, -64, null], "900 K": [-444, -251, -93, null]}, "c": {"300 K": [-301, -125, -33, null], "600 K": [-390, -201, -64, null], "900 K": [-444, -251, -93, null]}}, "conductivity_over_relaxation_time_1e18_per_ohm_m_s": {"300 K": [0.12, 1.2, 11, null], "600 K": [0.12, 1.2, 11, null], "900 K": [0.12, 1.2, 11, null]}, "conductivity_over_relaxation_time_by_axis_1e18_per_ohm_m_s": {"a": {"300 K": [0.12, 1.2, 11, null], "600 K": [0.12, 1.2, 11, null], "900 K": [0.12, 1.1, 10, null]}, "b": {"300 K": [0.13, 1.2, 11, null], "600 K": [0.12, 1.2, 11, null], "900 K": [0.12, 1.2, 11, null]}, "c": {"300 K": [0.12, 1.2, 11, null], "600 K": [0.12, 1.2, 11, null], "900 K": [0.12, 1.1, 11, null]}}, "fermi_level_above_the_conduction_band_bottom_eV": {"300 K": [-0.02, 0.07, 0.33, null], "600 K": [-0.1, 0.04, 0.32, null], "900 K": [-0.2, -0.01, 0.31, null]}, "conductivity_mass_in_electron_masses": {"300 K": [0.23, 0.23, 0.26, null], "600 K": [0.23, 0.24, 0.26, null], "900 K": [0.24, 0.24, 0.27, null]}, "seebeck_mass_in_electron_masses": {"300 K": [0.22, 0.22, 0.23, null], "600 K": [0.22, 0.22, 0.24, null], "900 K": [0.23, 0.23, 0.24, null]}, "highest_power_factor_over_relaxation_time_1e10_W_per_m_K2_s": {"300 K": 1.9, "600 K": 5.4, "900 K": 9.7}, "doping_at_that_power_factor_per_cm3": {"300 K": 9e+18, "600 K": 3e+19, "900 K": 5e+19}, "seebeck_coefficient_at_that_power_factor_microvolt_per_K": {"300 K": -130, "600 K": -133, "900 K": -135}, "gap_of_these_bands_eV": 1.92}, "ground_state": {"method": "r²SCAN", "program": "dft", "energy_above_hull_meV_per_atom": 77, "magnetic_order": "none"}, "notes_on_the_results": {"notes": ["The bands are r²SCAN's, corrected by a fit to HSE06's own levels at 38 k-points. Near the edges the fit misses a point that is left out of it by about 2 meV, on average.", "The bands have a gap of 1.92 eV, against a gap of 0.98 eV in r²SCAN with spin–orbit coupling.", "Within 0.3 eV of their bottom, the conduction bands have minima at Γ (one valley).", "A null Seebeck coefficient at one doping is where the Fermi level would lie over 0.5 eV beyond the gap, which wasn't calculated."]}, "run_times": {"this_property": ["r²SCAN+SOC single point with band energies, 8 runs (16 atoms, 5×5×5 k-mesh): from 12 s (bands at 4 k-points) to 32 s (bands at 90 k-points) on 16 vCPUs (AMD EPYC), summing to 3.4 min.", "Gaussian-process model of a hybrid's correction to the bands, 3 runs: 2 s each on 4 vCPUs (AMD EPYC), summing to 6 s.", "HSE06+SOC single point with band energies, 3 runs (16 atoms, 3×3×3 k-mesh, light settings): from 57 s (bands at 12 k-points) to 81 s (bands at 9 k-points) on 16 vCPUs (AMD EPYC), summing to 3.5 min.", "BoltzTraP2, band interpolation and Boltzmann transport (16 atoms, 9 bands, 422 irreducible k-points): 6 s on 4 vCPUs (AMD EPYC).", "BoltzTraP2, band interpolation and search for valleys (16 atoms, 9 bands, 422 irreducible k-points): 3 s on 4 vCPUs (AMD EPYC).", "Together these used 1.8 vCPU-hours."]}}